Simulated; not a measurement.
{"formula": "Tl2ZnVF6", "space_group": "Fm-3m", "property": "orbital make-up of the electronic states", "method": {"name": "r²SCAN+U (U = 1 eV on V), with Löwdin's projections of the states", "program": "our DFT code", "known_error": "In our tests on eleven compounds of Cr to Ni, VASP's U, which acts on other orbitals than our DFT code's, gave the d states 1 to 9 points more of the valence edge, in one made the lowest empty state another band's, and moved the d states' centre up by up to 0.4 eV and the anion's p down by up to 0.6 in the five where those were compared, while another choice of orbitals often changes a share by 10 to 60% of itself."}, "notes": ["Our DFT code projects the states on free atoms' orbitals, made orthogonal by Löwdin's method, and our own script averages over energy, so counts and shares are approximate.", "A shell's centre is the mean energy of the middle 80% of its filled states, over all its element's atoms, and its marks are the means around their 10% and 90% points. Its count includes its share of the bonds, so a formally empty shell has one too.", "What a shell has below the lowest energy that is counted, as in the 2s bands of N, O and F, is left out, so its count can be short.", "In our tests against measurement (in arXiv:1505.05245 and arXiv:2007.11150), r²SCAN put the d states of Zn and Cd 1.6 to 3.2 eV too high.", "Energies are from the valence-band top, and states are counted down to −12 eV, or −17 for Tl 6s and Zn 3d. A shell may have gaps between its marks, so its centre is a mean and needn't be a level. Weight in a distant band can pull a mark far out, and the centre too.", "The U lowers the filled states of the shell that it acts on and raises the empty ones, so these figures depend on its size.", "The shares of the highest filled and the lowest empty state are means over any states that are degenerate with them. Those within 0.3 eV can differ, since a flatter band nearby can outweigh that state.", "The rest of the states lies in shells that aren't named, such as most elements' outer s, or in no orbital, as between the atoms. Most metals' empty p shells aren't projected on, so their neighbours' counts and shares take in part of that weight.", "These states are calculated without spin–orbit coupling, which would split Tl 6p.", "The remaining notes are on the crystal's structure and ground state.", "In our tests on five chlorides and bromides, the gap in r²SCAN with a U was up to 1.5 eV too narrow. We have tested no fluoride, whose gap may be several eV too narrow.", "With spin–orbit coupling a gap in r²SCAN+U is usually too narrow, so it needn't be nearer the real one than the gap without.", "r²SCAN+U can choose the wrong magnetic order, or give one to a crystal that really has none."], "caution": "The crystal's structure or ground state is in some doubt; see the notes after the results.", "structure": {"cell": {"a": 8.312}, "sites": [["Tl", "8c", 0.25, 0.25, 0.25], ["Zn", "4a", 0, 0, 0], ["V", "4b", 0.5, 0.5, 0.5], ["F", "24e", 0.2464, 0, 0]], "relaxed_in": "r²SCAN+U (U = 1 eV on V)", "starting_structure": "a calculated one from the Alexandria database"}, "values": {"filled_shells": {"Tl 6s": {"electrons_per_atom": 1.9, "centre_eV": -4.57, "lower_mark_eV": -7.7, "upper_mark_eV": -2.9}, "Tl 6p": {"electrons_per_atom": 0.5, "centre_eV": -6.13, "lower_mark_eV": -7.5, "upper_mark_eV": -4.3}, "Zn 3d": {"electrons_per_atom": 10.0, "centre_eV": -6.49, "lower_mark_eV": -7.9, "upper_mark_eV": -4.4}, "V 3d": {"electrons_per_atom": 3.4, "centre_eV": -0.65, "lower_mark_eV": -6.2, "upper_mark_eV": 0.0}, "F 2p": {"electrons_per_atom": 5.7, "centre_eV": -5.84, "lower_mark_eV": -7.7, "upper_mark_eV": -4.4}}, "shares_within_0.3_eV_of_the_valence_band_top_percent": {"V 3d": 91, "F 2p": 8}, "shares_within_0.3_eV_of_the_conduction_band_bottom_percent": {"Tl 6p": 63, "V 3d": 10, "F 2p": 4, "Tl 6s": 1, "the rest": 22}, "shares_of_the_highest_filled_state_percent": {"V 3d": 90, "F 2p": 10}, "shares_of_the_lowest_empty_state_percent": {"Tl 6p": 63, "V 3d": 11, "F 2p": 3, "the rest": 23}, "other_spins_edge_below_the_valence_band_top_eV": 2.8, "other_spins_edge_above_the_conduction_band_bottom_eV": 0.15, "top_and_bottom_have_opposite_spins": false}, "ground_state": {"method": "r²SCAN+U", "program": "our DFT code", "energy_above_hull_meV_per_atom": 2, "magnetic_order": "ferromagnetic", "kind_of_order_is_decided_in_this_method": false}, "notes_on_the_results": {"notes": ["The remaining notes are on the crystal's structure and ground state.", "The magnetic order is undecided, since the lowest states are too close to rank with confidence.", "The gap depends on the order: in r²SCAN+U and on the same k-points, another state, with opposed spins and no net moment, has a gap that is 0.09 eV wider."]}, "run_times": {"this_property": ["Our DFT code, r²SCAN+U single point with density of states (10 atoms, 6×6×6 k-mesh, 12×12×12 k-mesh for the density of states, spin-polarised): 15 s on 16 vCPUs (Intel Xeon)."]}}